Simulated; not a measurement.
{"formula": "CoAuSe2", "space_group": "P2_1/m", "property": "Mössbauer parameters", "of": {"nucleus": "197Au"}, "method": {"name": "r²SCAN", "program": "dft", "known_error": "Those of linear gold(I) were 11 to 38% too small, and those of square-planar gold(III) up to 1.9 mm/s off, most of all where the measured one is near zero."}, "notes": ["Spin–orbit coupling is left out, which can move the gradients at and beside Au. In our tests it moved some heavy elements' by next to nothing, and Bi's in Bi₂Se₃ by over half."], "caution": "The crystal's structure or ground state is in some doubt; see the notes after the results.", "structure": {"cell": {"a": 6.133, "b": 3.54, "c": 7.55, "beta": 105.71}, "sites": [["Co", "2e", 0.2496, 0.25, 0.0026], ["Au", "2e", 0.7719, 0.25, 0.4989], ["Se", "2e", 0.6409, 0.25, 0.1645], ["Se", "2e", 0.8639, 0.25, 0.8334]], "relaxed_in": "r²SCAN", "starting_structure": "a calculated one from the Alexandria database"}, "values": {"sites": {"Au": {"isomer_shift_mm_per_s": null, "quadrupole_splitting_mm_per_s": -4.22, "Vzz_1e21_V_per_m2": -39.8, "asymmetry": 0.02, "Vzz_axis": "towards a neighbouring Se"}}}, "ground_state": {"method": "r²SCAN", "program": "dft", "energy_above_hull_meV_per_atom": 0, "magnetic_order": "none"}, "notes_on_the_results": {"notes": ["The parameters are for atoms at rest. Velocities are for the γ ray of 77.3 keV. The splitting has the sign of eQVzz, for the ground level's tabulated quadrupole moment Q of +547 mb (Stone, IAEA, INDC(NDS)-0833, 2021).", "At Au the isomer shift comes out as +1.77 mm/s.", "By Löwdin's projections in the DFT code, Au's d orbitals hold 9.71 electrons, and dxy + dx²−y² − (dxz + dyz)/2 − dz² is +0.21, with z along the axis of Vzz. These counts move charge from anions to cations, so they compare only between sites with like neighbours, and to about 0.03 electron. A positive imbalance makes Vzz more positive, but uneven p orbitals, which aren't counted, often outweigh it.", "The isomer shift is against a source in Pt, from the density at the nucleus by a straight line that is fitted to the measured shifts of 12 sites. It misses those by nearly a fifth of their range, so the shift isn't given as a value.", "The remaining notes are on the crystal's structure and ground state.", "The ground state's bands, in r²SCAN, touch or overlap only slightly, and that functional can close a real gap.", "Spin–orbit coupling takes the ground state's density of states at the Fermi level from 0.05 to 0.09 per eV per atom."]}, "run_times": {"this_property": ["r²SCAN single point with electric field gradients (8 atoms, 2,464 k-points): 53 s on 16 vCPUs (Intel Xeon).", "r²SCAN single point with electric field gradients on a coarser k-mesh as a check (8 atoms, 1,152 k-points): 98 s on 4 vCPUs (Intel Xeon).", "r²SCAN single point (8 atoms, 540 k-points): 14 s on 16 vCPUs (Intel Xeon).", "Together these used 24 vCPU-minutes."]}}